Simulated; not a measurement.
{"formula": "CsK2PuF6", "space_group": "R3", "property": "effective masses", "method": {"name": "r²SCAN without spin–orbit coupling or phonons, as the bare bands' conductivity masses, averaged over each edge's carriers at 300 K", "program": "The DFT code and BoltzTraP2 26.3.1"}, "notes": ["A carrier's mass is the harmonic mean over directions.", "The distance to the next band is the least at one k-point, among the states within 0.1 eV of the edge.", "The masses are averaged over magnetic domains.", "A density-of-states mass is that of one band with both spins which would hold as many carriers.", "The moments are held in their order, which a real crystal may have lost at 300 K. Another order, even of nearly the same energy, can halve or double a heavy mass.", "Values are capped at 50 mₑ. A heavier mass is only rough, and the interpolation's noise can make it far too light.", "In reality an actinide's 5f bands are much changed by spin–orbit coupling and by correlation, which are left out, so the figures for any edge that is made of them are only a rough guide.", "Coordinates of k are in the reciprocal axes of the conventional cell.", "The remaining notes are on the crystal's structure and ground state.", "A partly filled 5f shell has several states in r²SCAN, and a calculation can end in one that is up to 0.1 eV per atom above the lowest, with another gap and another ranking of the magnetic orders.", "r²SCAN puts the filled 5f levels of plutonium too high and the empty ones too low, so the real gap may be much wider than r²SCAN's, as it was by 1.5 to 2 eV in our tests of three dioxides.", "With spin–orbit coupling a gap in r²SCAN is usually too narrow, so it needn't be nearer the real one than the gap without.", "r²SCAN can choose the wrong magnetic order, or give one to a crystal that really has none."], "caution": "Some of these results are doubtful; see the notes after them.", "values": {"electron_mass_mₑ": "over 50", "electron_masses_by_direction_mₑ": {"in the ab plane": "over 50", "along c": "over 50"}, "electron_density_of_states_mass_mₑ": 14, "effective_density_of_conduction_states_at_300_K_per_cm3": 1.3e+21, "conduction_bottom_at": "Γ", "distance_to_the_next_conduction_band_of_its_spin_eV": 0.02, "distance_to_the_conduction_bottom_of_the_other_spin_eV": 0.56, "hole_mass_mₑ": "over 50", "hole_masses_by_direction_mₑ": {"in the ab plane": "over 50", "along c": "over 50"}, "hole_density_of_states_mass_mₑ": 30, "effective_density_of_valence_states_at_300_K_per_cm3": 4.2e+21, "valence_top_at": "zone-boundary point k = (0, 0, 1.5)", "distance_to_the_next_valence_band_of_its_spin_eV": 0.2, "distance_to_the_valence_top_of_the_other_spin_eV": "over 3"}, "structure": {"cell": {"a": 6.685, "c": 17.238}, "sites": [["Cs", "3a", 0, 0, 0], ["K", "3a", 0, 0, 0.2179], ["K", "3a", 0, 0, 0.7306], ["Pu", "3a", 0, 0, 0.5183], ["F", "9b", 0.0365, 0.3482, 0.1257], ["F", "9b", 0.0994, 0.7036, 0.274]], "relaxed_in": "r²SCAN", "starting_structure": "a calculated one from the Alexandria database"}, "ground_state": {"method": "r²SCAN", "program": "dft", "energy_above_hull_meV_per_atom": 47, "magnetic_order": "ferromagnetic", "kind_of_order_is_decided_in_this_method": false}, "notes_on_the_results": {"notes": ["Electrons, whose edge lies at Γ: 150 mₑ in the ab plane and 77 along c, with a harmonic mean of 110. Their density-of-states mass, that of one band with both spins which would hold as many carriers as all their valleys do, is 13.9 mₑ. At the edge's own wavevector, the next band of its spin lies 0.07 eV higher. Among the states within 0.1 eV of the edge, that vertical distance falls to about 0.02 eV. The other spin's edge lies about 0.56 eV higher.", "The valence band comes within 0.02 eV of its top at Γ too.", "Holes, whose edge lies at the zone-boundary point k = (0, 0, 1.5): 43000 mₑ in the ab plane and 25000 along c, with a harmonic mean of 34000. Their band comes within 0.02 eV of that edge at Γ, where the gap counts as direct. Their density-of-states mass, that of one band with both spins which would hold as many carriers as all their valleys do, is 30.4 mₑ. At the edge's own wavevector, the next band of its spin lies 0.21 eV lower. Among the states within 0.1 eV of the edge, that vertical distance falls to about 0.20 eV. The other spin's edge lies about 4.87 eV lower.", "The gap of these bands, 1.32 eV, is well under HSE06's, 3.52, so their edges may be other states than the real ones, or have other shapes.", "The remaining notes are on the crystal's structure and ground state.", "The ground state's moments on plutonium are the spins alone, without the orbital moments that spin–orbit coupling brings. The real moments on plutonium, and their order, may be quite different, or they may vanish.", "The magnetic order is undecided, since the lowest states are too close to rank with confidence.", "A distortion to a lower symmetry strains the crystal by up to 0.7% and shifts atoms by up to 0.07 Å, which is averaged out in the structure that is given."], "on_the_method": {"known_error": "We have no test on magnets or on bands as narrow as its electrons' and holes', whose masses depend strongly on the functional, and whose real carriers often hop as small polarons."}}, "run_times": {"this_property": ["r²SCAN single point with band energies, 4 runs (10 atoms, 210 k-points, spin-polarised): from 57 s (bands at 47 k-points) to 2.7 min (bands at 112 k-points) on 16 vCPUs, summing to 7.4 min.", "BoltzTraP2, band interpolation and Boltzmann transport (10 atoms, 5 bands, 119 irreducible k-points): 4 s on 4 vCPUs (AMD EPYC).", "Together these used 2.0 vCPU-hours."]}}